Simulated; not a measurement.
{"formula": "LiCa2CuN2", "space_group": "P4_2/mnm", "property": "electric field gradients and quadrupole couplings", "method": {"name": "r²SCAN", "program": "dft", "known_error": "In our tests on 74 crystals, 83 quadrupole couplings of various elements lay typically 10% from the measured ones, and within 25% four times in five, though small ones can be far off."}, "notes": ["The gradients are for atoms at rest. Vzz is the tensor's principal value of largest size. A coupling is the size of eQVzz/h, for the isotope's tabulated quadrupole moment Q (Stone, IAEA, INDC(NDS)-0833, 2021).", "The remaining notes are on the crystal's structure and ground state.", "The gap in r²SCAN is typically 20 to 30% too narrow, by our tests."], "values": {"sites": {"Li": {"Vzz_1e21_V_per_m2": -0.68, "asymmetry": 0.13, "isotope": "7Li", "quadrupole_coupling_size_MHz": 0.657, "highest_NQR_line_MHz": 0.329}, "Ca": {"Vzz_1e21_V_per_m2": -2.47, "asymmetry": 0.0, "isotope": "43Ca", "quadrupole_coupling_size_MHz": 2.43, "highest_NQR_line_MHz": 0.521}, "Cu": {"Vzz_1e21_V_per_m2": -13.4, "asymmetry": 0.19, "Vzz_axis": "at right angles to c (towards a neighbouring N)", "isotope": "63Cu", "quadrupole_coupling_size_MHz": 71.5, "highest_NQR_line_MHz": 35.9}, "N": {"Vzz_1e21_V_per_m2": 1.71, "asymmetry": 0.73, "isotope": "14N", "quadrupole_coupling_size_MHz": 0.844, "highest_NQR_line_MHz": 0.788}}}, "structure": {"cell": {"a": 5.262, "c": 6.592}, "sites": [["Li", "2a", 0, 0, 0], ["Ca", "4d", 0, 0.5, 0.25], ["Cu", "2b", 0, 0, 0.5], ["N", "4f", 0.2524, 0.2524, 0]], "relaxed_in": "r²SCAN", "starting_structure": "a calculated one from the Materials Project"}, "ground_state": {"method": "r²SCAN", "program": "dft", "energy_above_hull_meV_per_atom": 0, "magnetic_order": "none"}, "notes_on_the_results": {"notes": ["By Löwdin's projections, Cu's d orbitals hold 9.58 electrons, and dxy + dx²−y² − (dxz + dyz)/2 − dz² is +0.29, with z along the axis of Vzz. These counts move charge from anions to cations, so they compare only between sites with like neighbours, and to about 0.03 electron. A positive imbalance makes Vzz more positive, but uneven p orbitals, which aren't counted, often outweigh it."]}, "run_times": {"this_property": ["r²SCAN single point with electric field gradients (12 atoms, 200 k-points): 6 s on 4 vCPUs (AMD EPYC).", "r²SCAN single point (12 atoms, 200 k-points): 9 s on 4 vCPUs (AMD EPYC).", "Together these used 60 vCPU-seconds."]}}